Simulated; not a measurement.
{"formula": "GdAl2", "space_group": "Fd-3m", "property": "surface energy and work function", "of": {"face": "(1 1 1)", "terminations": ["half a plane of Gd, with Al at 0.57 Å beneath it as cut", "half a plane of Gd, with 3 Al at 1.71 Å beneath it as cut"]}, "method": {"name": "r²SCAN on a slab", "program": "dft", "known_error": "In our r²SCAN tests on four faces of Fe and Ni, work functions were 0.25 to 1.0 eV too low, and Fe's mean surface energy matched measurement; other magnets' are untested."}, "notes": ["The slab was started in the crystal's magnetic order, and no other was tried at the face.", "The surface stress is rough: in our test on one face of a metal, it went from 0.8 to 1.9 N/m with the mesh and the thickness.", "The moments are sizes, for each element's outermost atoms, however deep those lie. Each is within a sphere whose radius is about 0.4 of its atom's shortest bond, so a change in that bond at the face changes the value by that alone.", "The cut leaves half of one plane on each side, and a face that ends in a whole plane can have very different values.", "The cut breaks 33.4 Gd–Al (3.27 Å), 11.1 Al–Al (2.79 Å) and 7.4 Gd–Gd (3.42 Å) bonds per nm², for the two new faces together.", "The slab's two sides differ, so its energy and stress are their means, and any pair of numbers is in the order of the terminations.", "The slab is bare and stoichiometric. A learned potential (PET-OMat, with Tb for Gd) chose its cut and starting positions, from which r²SCAN relaxed it, with its middle held. A reconstruction may have been missed, and no other thickness was tried.", "The remaining notes are on the crystal's structure and ground state.", "r²SCAN can choose the wrong magnetic order in a metal."], "values": {"mean_surface_energy_J_per_m2": 1.41, "work_function_eV": [3.44, 2.8], "mean_tensile_surface_stress_averaged_over_directions_N_per_m": 1.3, "outer_atoms_move_out_from_slab_middle_A": [{"Gd": -0.06}, {"Gd": -0.18}], "moment_within_spheres_of_topmost_atoms_μB": [{"Gd": 7.45}, {"Gd": 7.48}], "their_moment_within_spheres_in_the_crystal_μB": [{"Gd": 7.34}, {"Gd": 7.34}]}, "structure": {"origin_choice": 2, "cell": {"a": 7.889}, "sites": [["Gd", "8a", 0.125, 0.125, 0.125], ["Al", "16d", 0.5, 0.5, 0.5]], "relaxed_in": "r²SCAN", "starting_structure": "a calculated one from the Materials Project", "slab": {"atoms": 36, "thickness_A": 13.7, "surface_cell": {"a": 5.58, "b": 9.66, "gamma": 90.0}}}, "ground_state": {"method": "r²SCAN", "program": "dft", "energy_above_hull_meV_per_atom": 0, "magnetic_order": "ferromagnetic"}, "notes_on_the_results": {"notes": ["Another cut of this face gives 1.31 J/m², as the mean of its two sides."]}, "run_times": {"this_property": ["The learned potential PET-OMat, first guess at the structure, which DFT may not use (6 atoms): 9 s on 4 vCPUs (Intel Xeon).", "The learned potential PET-OMat, screening and relaxations of candidate slabs, 3 runs (at most 96 atoms): from 28 s (1 face) to 92 s (7 faces) on 16 vCPUs (AMD EPYC), summing to 2.5 min.", "r²SCAN relaxation in a fixed cell, 2 runs (spin-polarised, cell with vacuum, 5 steps): 70 s (18 atoms, 49 k-points) and 2.5 min (24 atoms, 35 k-points) on 4 vCPUs (AMD EPYC 9R45).", "r²SCAN relaxation in a fixed cell, 5 runs (spin-polarised, cell with vacuum): from 31 s (18 atoms, 49 k-points, 4 steps) to 2.5 min (36 atoms, 28 k-points, 5 steps) on 16 vCPUs (AMD EPYC), summing to 6.5 min.", "r²SCAN single point, 7 runs (spin-polarised): from 50 s (18 atoms, 100 k-points, cell with vacuum) to 7.5 min (24 atoms, 70 k-points, cell with vacuum) on 4 vCPUs, summing to 22 min.", "r²SCAN single point (36 atoms, 60 k-points, spin-polarised, cell with vacuum): 10 s on one H100 GPU.", "r²SCAN single point, 5 runs (spin-polarised): from 36 s (18 atoms, 100 k-points, cell with vacuum) to 94 s (36 atoms, 49 k-points, cell with vacuum) on 16 vCPUs (AMD EPYC), summing to 5.7 min.", "Together these used 5.6 vCPU-hours and 10 s of an H100.", "These runs were for 7 cuts of its faces together."]}}